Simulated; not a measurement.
{"formula": "Na2Cu2PuTe4", "space_group": "C2/m", "property": "plasma frequency and Fermi velocity", "method": {"name": "r²SCAN+rVV10", "program": "The DFT code and BoltzTraP2 26.3.1", "known_error": "In our tests on 28 metals, its plasma frequencies missed the measured ones by 13% in the median and were mostly too high, most of all in the magnets Fe and FeSn, at 1.7 and 2.6 times the measured."}, "notes": ["BoltzTraP2 interpolated the bands from 2769 irreducible k-points. The sums over the Fermi surface are at 300 K, without spin–orbit coupling. The plasma frequency is Drude's, unscreened. All electrons are taken to have one mean free path λ, which isn't calculated. Correlations that make electrons heavier are left out.", "In reality an actinide's 5f bands are much changed by spin–orbit coupling and by correlation, which are left out, so these figures are only a rough guide wherever those bands reach the Fermi level.", "These are the figures of the magnetic order that is given, and can change much with that order.", "The remaining notes are on the crystal's structure and ground state.", "A partly filled 5f shell has several states in r²SCAN, and a calculation can end in one that is up to 0.1 eV per atom above the lowest, with another gap and another ranking of the magnetic orders. In our tests, r²SCAN's volumes for metals with moments on plutonium ran from 6% too small to 10% too large.", "The ground state's moments on plutonium are the spins alone, without the orbital moments that spin–orbit coupling brings. The real moments on plutonium, and their order, may be quite different, and in many such metals they vanish.", "DFT can miss strong correlation in the 5f bands of plutonium, so the real states at the Fermi level may be quite different.", "r²SCAN+rVV10 can give a metal moments that are too large, or that the real one lacks, and can choose the wrong order."], "caution": "Some of these results are doubtful; see the notes after them.", "structure": {"cell": {"a": 15.51, "b": 4.183, "c": 8.055, "beta": 112.73}, "sites": [["Na", "4i", 0.1278, 0, 0.5555], ["Cu", "4i", 0.307, 0, -0.0026], ["Pu", "2a", 0, 0, 0], ["Te", "4i", 0.2137, 0, 0.2132], ["Te", "4i", 0.4792, 0, 0.2551]], "relaxed_in": "r²SCAN+rVV10", "starting_structure": "a calculated one from the Alexandria database"}, "values": {"plasma_frequency_eV": 1.5, "rms_fermi_velocity_1e5_m_per_s": 2.54, "resistivity_times_mean_free_path_1e-16_ohm_m2": 74.6, "lowest_plasma_frequency_eV": 0.23, "highest_plasma_frequency_eV": 2.57, "resistivity_times_mean_free_path_along_best_axis_1e-16_ohm_m2": 25.6, "resistivity_times_mean_free_path_along_worst_axis_1e-16_ohm_m2": null}, "ground_state": {"method": "r²SCAN+rVV10", "program": "dft", "energy_above_hull_meV_per_atom": 17, "magnetic_order": "antiferromagnetic"}, "notes_on_the_results": {"notes": ["The plasma frequency is 2.57 eV along b, 0.33 at 13° from a and 0.23 at 13° from the normal to the ab plane, with a root mean square of 1.50. On their own k-mesh, these sums have 0.36 states per eV and atom at the Fermi level.", "The resistivity times λ is 25.6 × 10⁻¹⁶ Ω m² along b, 1400 at 9° from [10−1] and 2500 at 28° from [101], with a harmonic mean of 74.6. A product of over 999 isn't given as a value, since it is only rough, and the k-mesh's noise can make it far too low.", "Its free electrons move almost only along one direction. Such a metal often opens a gap by a Peierls distortion, which needs a larger cell or less symmetry than the relaxation allows."]}, "run_times": {"this_property": ["r²SCAN+rVV10 single point with band energies, 17 runs (18 atoms, 225 k-points, spin-polarised): from 6.7 min (bands at 64 k-points) to 20 min (bands at 302 k-points) on 16 vCPUs, summing to 3.5 h.", "BoltzTraP2, band interpolation and Boltzmann transport, 5 runs (18 atoms, 16 bands): from 2 s (64 irreducible k-points) to 41 s (2,769 irreducible k-points) on 4 vCPUs (AMD EPYC), summing to 55 s.", "Together these used 56 vCPU-hours."]}}